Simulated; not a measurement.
{"formula": "Ba2PI", "space_group": "R-3m", "property": "effective masses", "method": {"name": "r²SCAN+rVV10 without spin–orbit coupling or phonons, as the bare bands' conductivity masses, averaged over each edge's carriers at 300 K", "program": "The DFT code and BoltzTraP2 26.3.1", "known_error": "We have no test on bands as narrow as its holes', whose masses depend strongly on the functional, and whose real carriers often hop as small polarons, while in our tests the electrons' masses of 12 semiconductors were 8% off HSE06's."}, "notes": ["A carrier's mass is the harmonic mean over directions.", "The distance to the next band is the least at one k-point, among the states within 0.1 eV of the edge.", "Spin–orbit coupling on its heavy atoms can change the masses markedly.", "Coordinates of k are in the reciprocal axes of the conventional cell.", "The remaining notes are on the crystal's structure and ground state.", "The gap in r²SCAN+rVV10 is typically 20 to 30% too narrow, by our tests."], "values": {"electron_mass_mₑ": 0.46, "electron_masses_by_direction_mₑ": {"in the ab plane": 0.46, "along c": 0.48}, "electron_density_of_states_mass_mₑ": 1.1, "effective_density_of_conduction_states_at_300_K_per_cm3": 3e+19, "conduction_bottom_at": "zone-boundary point k = (0, 0.5, 1)", "distance_to_the_next_conduction_band_eV": 1.86, "hole_mass_mₑ": 6.4, "hole_masses_by_direction_mₑ": {"in the ab plane": 5.3, "along c": 11}, "hole_density_of_states_mass_mₑ": 11, "effective_density_of_valence_states_at_300_K_per_cm3": 9.2e+20, "valence_top_at": "zone-boundary point k = (0, 0.5, 1)", "distance_to_the_next_valence_band_eV": 0.0}, "structure": {"cell": {"a": 4.728, "c": 24.734}, "sites": [["Ba", "6c", 0, 0, 0.2664], ["P", "3a", 0, 0, 0], ["I", "3b", 0, 0, 0.5]], "relaxed_in": "r²SCAN+rVV10", "starting_structure": "a calculated one, made by putting other elements into a structure from the Materials Project or the Crystallography Open Database and relaxing it with the learned potential PET-OMat"}, "ground_state": {"method": "r²SCAN+rVV10", "program": "dft", "energy_above_hull_meV_per_atom": 0, "magnetic_order": "none"}, "run_times": {"this_property": ["r²SCAN+rVV10 single point with band energies, 2 runs (4 atoms, 64 k-points): 8 s (bands at 93 k-points) and 12 s (bands at 48 k-points) on 4 vCPUs (Intel Xeon).", "r²SCAN+rVV10 single point with band energies, 4 runs (4 atoms, 64 k-points): from 8 s (bands at 259 k-points) to 11 s (bands at 320 k-points) on 16 vCPUs, summing to 37 s.", "BoltzTraP2, band interpolation and Boltzmann transport (4 atoms, 4 bands, 637 irreducible k-points): 25 s on 4 vCPUs (Intel Xeon).", "Together these used 13 vCPU-minutes."]}}